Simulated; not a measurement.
{"formula": "Mn2Co2Al7", "space_group": "C2/m", "property": "altermagnetism and spin splitting", "method": {"name": "r²SCAN", "program": "dft", "known_error": "Its classing of a given order agreed with a second analysis for all 137 antiferromagnets in our tests, so it is as sure as the calculated order and structure."}, "notes": ["These values belong to the calculated collinear order, which may well not be the real one, and another order would have others.", "In the calculated order, spins are parallel out to 3.03 Å, and opposed in all of the Co–Co pairs at 3.27 Å and in none of the Mn–Mn pairs at 4.33 Å. The real crystal's pattern can be another.", "The remaining notes are on the crystal's structure and ground state.", "r²SCAN puts the magnetic metals Cr, Fe and Co too low in energy beside many of their compounds, so one that has been made can seem unstable, most of all where that element is among its competing phases.", "r²SCAN can give a metal moments that are too large, or that the real one lacks, and can choose the wrong order."], "caution": "The crystal's structure or ground state is in some doubt; see the notes after the results.", "structure": {"cell": {"a": 6.356, "b": 7.558, "c": 6.446, "beta": 104.35}, "sites": [["Mn", "4i", 0.39, 0, 0.6539], ["Co", "4g", 0, 0.2998, 0], ["Al", "2c", 0, 0, 0.5], ["Al", "4i", 0.1806, 0, 0.94], ["Al", "8j", 0.2121, 0.3004, 0.6938]], "relaxed_in": "r²SCAN", "starting_structure": "a calculated one from the Alexandria database"}, "values": {"is_altermagnet": false, "largest_spin_moment_within_a_sphere_μB": 2.65}, "ground_state": {"method": "r²SCAN", "program": "dft", "energy_above_hull_meV_per_atom": 78, "magnetic_order": "antiferromagnetic"}, "notes_on_the_results": {"notes": ["It isn't an altermagnet, since a translation takes one spin's atoms to the other's, which makes the two spins' bands the same at every k-point. None of the orders that were searched is one.", "The remaining notes are on the crystal's structure and ground state.", "Against the structure on which the magnetic orders were first compared, the lowest one's relaxation strains the crystal by up to 2.0% and shifts atoms by up to 0.05 Å."]}}